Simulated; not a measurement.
{"formula": "Sr3ZnON2", "space_group": "P4/mmm", "property": "infrared spectrum", "method": {"name": "r²SCAN, from the harmonic vibrations at Γ and the Born charges", "program": "dft", "known_error": "In our tests of r²SCAN on 200 measured infrared and Raman lines of 41 crystals, half of the frequencies were within 1.6% and nine in ten within 7%, soft ones worst, but no intensity was compared with a measurement."}, "notes": ["By symmetry, the optical modes are 2A1g + 2Eg, seen in Raman spectra alone; and 4A2u + 4Eu, seen in infrared spectra alone.", "Only a few kinds of bond are examined in naming a mode's motion, so it may also stretch others.", "The lines are at their harmonic, transverse frequencies. Stability away from Γ wasn't calculated. Intensities are areas, averaged over directions and for a mole of the formula as it's written. A relative one has the largest as 100, and is null where symmetry forbids the line. Brackets give the direction of the field that is absorbed. Only the main shares of the kinetic energy are given.", "The remaining notes are on the crystal's structure and ground state.", "The gap in r²SCAN is typically 20 to 30% too narrow, by our tests."], "caution": "Some of these results are doubtful; see the notes after them.", "structure": {"cell": {"a": 3.802, "c": 8.908}, "sites": [["Sr", "1a", 0, 0, 0], ["Sr", "2h", 0.5, 0.5, 0.2751], ["Zn", "1b", 0, 0, 0.5], ["O", "1c", 0.5, 0.5, 0], ["N", "2g", 0, 0, 0.2952]], "relaxed_in": "r²SCAN", "starting_structure": "a calculated one, made by putting other elements into a structure from the Materials Project or the Crystallography Open Database and relaxing it with the learned potential PET-OMat"}, "values": {"infrared_active_lines": 8, "strongest_line_cm-1": 280, "its_intensity_km_per_mol": 1441, "total_intensity_km_per_mol": 5120, "highest_polar_longitudinal_frequency_cm-1": 744, "lines": [{"frequency_cm-1": 87, "symmetry": "Eg", "relative_intensity": null, "raman_active": true, "kinetic_energy": "Sr 88%"}, {"frequency_cm-1": 102, "symmetry": "Eu (⊥ c)", "relative_intensity": 11, "raman_active": false, "kinetic_energy": "Sr 77%, Zn 20%"}, {"frequency_cm-1": 147, "symmetry": "A2u (∥ c)", "relative_intensity": 28, "raman_active": false, "kinetic_energy": "Sr 44%, Zn 39%, N 17%", "motion": "shifts ZnN₂ groups"}, {"frequency_cm-1": 148, "symmetry": "Eu (⊥ c)", "relative_intensity": 4, "raman_active": false, "kinetic_energy": "Zn 53%, Sr 40%"}, {"frequency_cm-1": 170, "symmetry": "Eu (⊥ c)", "relative_intensity": 58, "raman_active": false, "kinetic_energy": "O 90%"}, {"frequency_cm-1": 175, "symmetry": "A1g", "relative_intensity": null, "raman_active": true, "kinetic_energy": "Sr 99%"}, {"frequency_cm-1": 186, "symmetry": "A2u (∥ c)", "relative_intensity": 2, "raman_active": false, "kinetic_energy": "Sr 81%"}, {"frequency_cm-1": 224, "symmetry": "Eg", "relative_intensity": null, "raman_active": true, "kinetic_energy": "N 88%", "motion": "turns ZnN₂ groups"}, {"frequency_cm-1": 280, "symmetry": "Eu (⊥ c)", "relative_intensity": 100, "raman_active": false, "kinetic_energy": "N 88%", "motion": "bends ZnN₂ groups"}, {"frequency_cm-1": 385, "symmetry": "A2u (∥ c)", "relative_intensity": 81, "raman_active": false, "kinetic_energy": "O 93%"}, {"frequency_cm-1": 664, "symmetry": "A1g", "relative_intensity": null, "raman_active": true, "kinetic_energy": "N 99%", "motion": "stretches Zn–N symmetrically"}, {"frequency_cm-1": 680, "symmetry": "A2u (∥ c)", "relative_intensity": 71, "raman_active": false, "kinetic_energy": "N 71%, Zn 27%", "motion": "stretches Zn–N antisymmetrically"}]}, "ground_state": {"method": "r²SCAN", "program": "dft", "energy_above_hull_meV_per_atom": 10, "magnetic_order": "none"}, "notes_on_the_results": {"notes": ["The second strongest line, at 385 cm⁻¹, is 81% as strong as the strongest, so a small error could make them change places.", "The Born charges, as means over directions and each element's atoms, are 2.52 for Sr, 0.43 for Zn, −2.65 for O and −2.67 for N. A line's dipole needn't follow from the mean Born charges, since their principal values run from 2.24 to 3.91 for Sr, from −0.26 to 1.79 for Zn, from −3.50 to −2.23 for O and from −3.34 to −2.33 for N."]}, "run_times": {"this_property": ["r²SCAN DFPT Γ-point phonons, permittivity and Born charges with their ground state (7 atoms, 192 k-points, further k-points of its own for the field's response): 22 s on 16 vCPUs (AMD EPYC)."]}}